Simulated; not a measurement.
{"capacitor": "A film of wurtzite Al₀.₆₇Sc₀.₃₃N (0001), 8 cation planes thick, at −2% strain, between Pt(111) electrodes", "model": "It's a periodic stack at 0 K, which starts as one domain with abrupt, coherent interfaces, though the search may move their outermost anions. One slab of the electrode joins the film's top to the next image's bottom, which shorts the capacitor. The cell's area is 26.6 Å², each plane has 3 of the film's cations, and the electrodes are strained onto it. The alloy is one ordered arrangement, with the same composition in every layer, and its rarer cations in zigzag chains of neighbours across the film, so its gap can differ from a random alloy's. The strain is biaxial, and counted from the stress-free polar bulk. Below, the bulk is a crystal that is held at the film's lattice in the plane, and relaxed across it. Unless a change is named, the film starts stoichiometric, in whole bilayers. Polarisation is counted from the flat, layered form's, so it points to the metal-polar face.", "method": "Plane-wave PAW DFT in VASP 6.6.1 at 520 eV, with 6 irreducible k-points, Gaussian smearing of 0.15 eV and no spin. For each face the learned potential PET-MAD proposed structures, from a basin-hopping search of the registry and the outermost atoms' places, at one orientation of the electrode. Where it found several low ones, they were ranked by three DFT steps each, in a film of 6 cation planes whose middle was held as in the bulk. The whole stack's atoms and its third cell vector were then relaxed in r²SCAN+rVV10, with PET-MAD proposing the steps. Every other method is a single point on that structure. A barrier is the distance from the Fermi level to the film's band edge, extrapolated to its outermost cations along the straight line of the electrostatic potential at its middle's atoms, whose slope is the field. In a polar (001) fluorite that line is fitted with a tail from each face, which falls to 31% a plane, so its field is the one that the middle would have without the faces' distortions. r²SCAN+rVV10's edges are those of a crystal that repeats the film's middle, on a Γ-centred mesh and without spin–orbit coupling. Each other method's edges are those, moved by its difference from r²SCAN+rVV10 in the bulk. r²SCAN+rVV10, PBEsol, LDA and RPBE, whose gaps are too small, are each self-consistent in the whole stack, as is TASK, whose gap is wider. The values with HSE06's edges keep r²SCAN+rVV10's potential and Fermi level in the stack. The polarisation is the Berry phase of the crystal that repeats the middle, and the displacement field adds the electrons' response to the film's field, by PBEsol's optical permittivity. A layer's offset is null where it lacks a fifth or more of the bulk's anions. A contact is a pair within 1.2 times the sum of its covalent radii, and isn't a bond where anions lie between two metals.", "known_errors": "These ideal interfaces miss our marks against measured ones, which are rough, oxidised and full of defects. Our 52 barriers with HSE06's edges are a mean of 0.6 eV (28%) off, counting three that we couldn't calculate as wholly wrong, and their changes between electrodes 0.47 eV (94%), with 71% of signs right. In GaN the Fermi level always came out too near the valence band, by up to 1.2 eV. In our own tests, HSE06 in the whole stack differed from its edges alone by a mean of 0.15 eV, and by up to 0.7 (25%). An electrode twice as thick moved two stacks' barriers by up to 0.07 eV (3%), and Quantum ESPRESSO matched VASP's PBEsol barriers to a mean of 0.01 eV (under 1%). The barriers' changes on switching also miss our mark. Eight are a mean of 0.7 eV (130%) from measured ones, which is worse than guessing no change. SrRuO₃'s screening length on BaTiO₃ is 2.1 and 3.4 times two measured ones. An electrode twice as thick moved two stacks' changes by 0.05 eV (14 and 10%). Faces of nearly the same energy can have very different barriers, and the search can miss a lower one. Between HfO₂, Hf₀.₅Zr₀.₅O₂ and ZrO₂ on one electrode, beyond the usual shift between those films, 30% of the barriers differed by over 0.25 eV (14% of their mean), and the worst by 2.5 eV, which can reverse the change on switching. So such a difference may come from the face that was found, and not from the film or electrode.", "numerical_checks": "The relaxation took 4 DFT points, and left a largest force of 0.021 eV/Å. A single point with spin kept some moments, but changed the energy by under 0.005 eV a cell, which is too little to tell whether the stack is magnetic. A finer k-mesh moves PBEsol's barriers by up to 0.019 eV (0.6% of its gap), and the voltage across the film from 0.386 to 0.387 V (by 0%).", "the_film's_bulk": {"lattice": "held at the film's in the plane", "atoms_in_its_cell": 12, "that_cell's_r²SCAN+rVV10_edges_A": [5.524, 5.544, 5.069], "angles_deg": [90.0, 90.0, 119.9], "gaps_eV": {"r²SCAN+rVV10": 3.55, "PBEsol": 3.04, "LDA": 2.99, "RPBE": 3.19, "TASK": 4.22, "HSE06": 4.5}, "the_polar_phase's_r²SCAN+rVV10_polarisation_across_the_film_uC_per_cm2": 119.6, "its_PBEsol_optical_permittivity": 5.62}, "the_electrodes": {"crystal": "fcc Pt", "face": "Pt(111)", "r²SCAN+rVV10_bulk_a_b_c_A": [3.935, 3.935, 3.935], "principal_strains_to_fit_the_film_percent": [-0.3, -0.7], "atomic_planes": 5, "atoms_in_its_first_plane": {"Pt": 4}}, "on_switching": {"about": "The downward state is the upward one inverted. Each polarity has its own lowest interfaces, so these include any change in their bonding or registry, which a real electrode may not follow. The effective screening length is ε₀ times the barrier's change over the displacement field's, and is negative where that bonding outweighs the imperfect screening.", "either_electrode": {"electron_barrier_with_the_polarisation_pointing_away_less_towards_it_eV": {"r²SCAN+rVV10": -0.41, "PBEsol": -0.39, "LDA": -0.36, "RPBE": -0.38, "TASK": -0.42, "the_methods_agree_in_sign": "yes", "PBEsol_on_a_finer_k-mesh": -0.39}, "r²SCAN+rVV10_effective_screening_length_A": -0.015}}, "polarised_upwards": {"outcome": "It stays polar, with 101% of the bulk's polarisation across its middle.", "between_the_outermost_cation_planes_A": 17.86, "barriers_at_the_bottom_and_top_eV": {"HSE06's edges on r²SCAN+rVV10's line-up": {"for_electrons": [2.41, 2.82], "for_holes": [2.14, 1.73]}, "r²SCAN+rVV10": {"for_electrons": [2.09, 2.5], "for_holes": [1.51, 1.1]}, "PBEsol": {"for_electrons": [1.76, 2.14], "for_holes": [1.33, 0.95]}, "LDA": {"for_electrons": [1.73, 2.09], "for_holes": [1.32, 0.95]}, "RPBE": {"for_electrons": [1.87, 2.25], "for_holes": [1.37, 1.0]}, "TASK": {"for_electrons": [2.6, 3.02], "for_holes": [1.68, 1.26]}, "PBEsol_on_a_finer_k-mesh": {"for_electrons": [1.74, 2.13], "for_holes": [1.35, 0.96]}}, "upward_field_in_the_film_MV_per_cm": {"r²SCAN+rVV10": 2.3, "PBEsol": 2.2, "LDA": 2.0, "RPBE": 2.1, "TASK": 2.4}, "r²SCAN+rVV10_in_the_middle": {"upward_polarisation_of_its_structure_at_no_field_uC_per_cm2": 120.9, "upward_displacement_field_uC_per_cm2": 122.1, "strain_across_the_film_percent": 0.1}, "r²SCAN+rVV10_cation_planes_from_the_bottom": {"height_A": [0.0, 2.57, 5.12, 7.66, 10.19, 12.73, 15.27, 17.86], "cations'_offset_above_their_layer's_anions_A": [0.5, 0.58, 0.58, 0.58, 0.57, 0.57, 0.58, 0.63], "that_offset_in_the_bulk_A": [0.57, 0.57, 0.57, 0.57, 0.57, 0.57, 0.57, 0.57], "states_at_the_Fermi_level_per_eV_and_cation": [0.019, 0.0019, 0.00023, 4.6e-05, 0.00016, 0.00043, 0.0064, 0.017], "cations'_mean_Bader_charge_e": [2.22, 2.22, 2.22, 2.22, 2.22, 2.22, 2.22, 2.18]}, "r²SCAN+rVV10_interfaces": {"bottom": {"outermost_cations_to_the_electrode's_first_plane_A": 2.62, "that_plane's_buckling_A": 0.39, "outermost_non-metals'_heights_beyond_those_cations_A": {"N": [0.41, 0.55, 0.55]}, "contacts_from_the_film_to_the_electrode": [{"pair": "N–Pt", "per_nm2": 11.3, "shortest_and_mean_A": [2.08, 2.11]}, {"pair": "Sc–Pt", "per_nm2": 15.1, "shortest_and_mean_A": [2.7, 3.33]}, {"pair": "Al–Pt", "per_nm2": 18.8, "shortest_and_mean_A": [3.04, 3.07]}], "Bader_charge_of_the_electrode's_nearer_half_e_per_nm2": 0.91, "outermost_non-metals'_mean_Bader_charges_e": {"N": -1.8}, "search": "PET-MAD relaxed 192 structures, and DFT tried 3. In J/m² over the chosen one they had 0.00, 0.01, 0.30 in r²SCAN+rVV10, roughly, and 0.00, 0.11, 0.26 on PET-MAD."}, "top": {"outermost_cations_to_the_electrode's_first_plane_A": 2.43, "that_plane's_buckling_A": 0.13, "outermost_non-metals'_heights_beyond_those_cations_A": {"N": [-0.68, -0.68, -0.51]}, "contacts_from_the_film_to_the_electrode": [{"pair": "Al–Pt", "per_nm2": 7.5, "shortest_and_mean_A": [2.52, 2.53]}, {"pair": "Sc–Pt", "per_nm2": 15.1, "shortest_and_mean_A": [2.7, 3.08]}], "Bader_charge_of_the_electrode's_nearer_half_e_per_nm2": -5.73, "outermost_non-metals'_mean_Bader_charges_e": {"N": -2.19}, "search": "PET-MAD relaxed 192 structures, and DFT tried 4. In J/m² over the chosen one they had 0.00, 0.00, 0.03, 0.19 in r²SCAN+rVV10, roughly, and -0.01, 0.00, 0.01, 0.20 on PET-MAD."}}, "r²SCAN+rVV10_structure": {"formula": "N24Sc8Al16Pt20", "cell_A": [[5.524, 0.0, 0.0], [-2.762, 4.807, 0.0], [1.671, -0.679, 32.168]], "atoms_x_y_z_A": "Pt 2.73 3.20 -4.98; Pt 4.04 0.81 -4.97; Pt 1.33 0.86 -4.95; Pt -0.06 3.24 -4.89; Pt 5.46 0.01 -2.88; Pt 4.16 2.32 -2.56; Pt 1.40 2.52 -2.55; Pt -0.20 4.81 -2.49; N 4.44 1.84 -0.55; N 1.68 3.01 -0.55; N 2.04 0.02 -0.41; Sc 5.45 0.03 -0.18; Al -0.03 3.20 0.09; Al 2.73 1.65 0.09; N 0.03 3.10 1.96; N 2.79 1.76 1.96; N 5.35 0.02 2.03; Sc 1.83 0.02 2.56; Al 4.56 1.65 2.57; Al 1.79 3.21 2.57; N 4.48 1.75 4.46; N 1.72 3.10 4.46; N 1.92 0.03 4.69; Sc 5.41 0.02 5.12; Al -0.03 3.18 5.12; Al 2.73 1.67 5.12; N 0.06 3.08 7.00; N 2.82 1.77 7.00; N 5.35 0.03 7.24; Sc 1.88 0.03 7.62; Al 4.56 1.68 7.67; Al 1.80 3.18 7.67; N 4.47 1.78 9.55; N 1.71 3.08 9.55; N 1.94 0.02 9.77; Sc 5.41 0.02 10.15; Al -0.03 3.18 10.22; Al 2.73 1.68 10.22; N 0.05 3.08 12.09; N 2.82 1.78 12.09; N 5.34 0.02 12.29; Sc 1.87 0.02 12.67; Al 4.56 1.67 12.76; Al 1.79 3.19 12.76; N 4.48 1.77 14.64; N 1.72 3.08 14.64; N 1.95 0.02 14.78; Sc 5.44 0.03 15.22; Al -0.03 3.20 15.29; Al 2.73 1.65 15.29; N 0.03 3.11 17.17; N 2.79 1.74 17.18; N 5.34 0.03 17.35; Al 1.79 3.19 17.82; Al 4.55 1.67 17.84; Sc 1.85 0.02 17.92; Pt -1.17 2.53 20.23; Pt 1.60 2.55 20.25; Pt 0.22 0.14 20.33; Pt 3.00 0.14 20.36; Pt 0.21 1.73 22.63; Pt -1.17 4.14 22.63; Pt 2.98 1.74 22.65; Pt 1.60 4.13 22.67; Pt 0.22 3.34 24.92; Pt 2.98 3.34 24.94; Pt 4.36 0.94 24.95; Pt 1.60 0.95 24.95"}}, "run_times": ["r²SCAN+rVV10 relaxation of the film's bulk crystal in VASP, 2 runs (12 atoms): 1,128 to 1,844 s each on 32 vCPUs (AMD EPYC, Intel Xeon).", "r²SCAN+rVV10, PBEsol, LDA, RPBE, TASK band edges of the film's bulk crystal in VASP (12 atoms): 90 s on 32 vCPUs (AMD EPYC).", "HSE06 band edges of the film's bulk crystal in VASP (12 atoms): 990 s on 32 vCPUs (Intel Xeon).", "r²SCAN+rVV10 Berry phases and PBEsol optical permittivity of the film's bulk crystal in VASP (12 atoms): 731 s on 32 vCPUs (AMD EPYC).", "r²SCAN+rVV10 relaxation of an electrode's bulk crystal in VASP (4 atoms): 309 s on 16 vCPUs (AMD EPYC).", "search for an interface's structure with the learned potential PET-MAD, 2 runs (44 atoms): 226 to 254 s each on 32 vCPUs (Intel Xeon).", "first relaxation of a capacitor with the learned potential PET-MAD, 7 runs (56 to 68 atoms): 15 to 37 s each on 8 vCPUs (AMD EPYC, Intel Xeon).", "r²SCAN+rVV10 relaxation of a capacitor in VASP, with steps from PET-MAD, 7 runs (56 to 68 atoms): 874 to 1,096 s each on 32 vCPUs (AMD EPYC, Intel Xeon).", "r²SCAN+rVV10 single point of a capacitor in VASP, with Bader charges by critic2 (68 atoms): 408 s on 32 vCPUs (AMD EPYC).", "PBEsol, LDA, RPBE single points of a capacitor in VASP (68 atoms): 528 s on 32 vCPUs (AMD EPYC).", "PBEsol single point of a capacitor in VASP (68 atoms): 341 s on 32 vCPUs (AMD EPYC).", "r²SCAN+rVV10 single point of a capacitor with spin in VASP (68 atoms): 1,340 s on 32 vCPUs (Intel Xeon).", "TASK single point of a capacitor in VASP (68 atoms): 507 s on 32 vCPUs (AMD EPYC).", "r²SCAN+rVV10 band edges and Berry phase of a crystal that repeats the film's middle in VASP (12 atoms): 126 s on 32 vCPUs (AMD EPYC)."]}